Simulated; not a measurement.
{"formula": "Ag2AlGeSe4", "space_group": "I-4", "property": "magnetic ground state among collinear orders", "method": {"name": "r²SCAN+rVV10", "program": "dft", "known_error": "On metals with no moment on V to Ni or in an f shell in our tests, it told rightly whether a magnet has a net moment or is an antiferromagnet in 4 of 7, gave moments to 7 of 18 that have no magnetic order, and made weak magnets' moments several times too large. Its competing phases and elements may have used any of our builds. Put on one zero, their energies agreed within 0.13 meV per atom in nine of ten, but about one magnetic run in fifty ended in another state."}, "notes": ["The moments are spins alone, and a site's is that within a sphere whose radius is about 0.4 of its atom's shortest bond.", "The polarisation is averaged over about 0.1 eV."], "caution": "Some of these results are doubtful; see the notes after them.", "values": {"magnetic_order": "ferromagnetic", "kind_of_order_is_decided_in_this_method": false, "net_moment_μB_per_formula_unit": 0.73, "magnetisation_T": 0.042, "site_moments_μB": {"Ge": 0.11, "Se": 0.08}, "spin_polarisation_at_fermi_level_percent": 22, "list_of_orders": [{"order": "parallel spins", "energy_meV_per_magnetic_atom": 0}, {"order": "no moments", "energy_meV_per_magnetic_atom": 1.5}]}, "structure": {"cell": {"a": 6.023, "c": 11.226}, "sites": [["Ag", "2a", 0, 0, 0], ["Ag", "2c", 0, 0.5, 0.25], ["Al", "2b", 0, 0, 0.5], ["Ge", "2d", 0, 0.5, 0.75], ["Se", "8g", 0.2267, 0.2382, 0.6203]], "relaxed_in": "r²SCAN+rVV10", "starting_structure": "a calculated one from the Alexandria database"}, "ground_state": {"method": "r²SCAN+rVV10", "program": "dft", "energy_above_hull_meV_per_atom": 100}, "notes_on_the_results": {"notes": ["By their coarse meshes of k-points, the list's energies can be several meV off.", "The magnetic order is undecided, since no order with opposed spins was tried. The values are for parallel spins. DFT often gives a metal weak moments that the real one lacks, so this one's may not be real.", "This is the lowest state found from two collinear starts. The list's distances and energies, per Ge or Se atom, are from rougher runs with fewer k-points, on the structure relaxed from parallel spins. With the two compared states relaxed and with the full k-points, the best other state lies 2.0 meV per Ge or Se atom higher.", "It isn't a half-metal: the majority spin has a gap of 1.16 eV, but the Fermi level lies 0.16 eV below it."]}}